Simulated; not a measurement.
{"formula": "Cu2CdSiS4", "space_group": "Pmn2_1", "property": "point defect", "of": {"defect": "Mg on Cu's site"}, "method": {"name": "HSE06 supercell at one k-point, with the atoms held where r²SCAN left them after a search in PBEsol, and corrected for its size", "program": "VASP 6.6.1, with our DFT code for the band gap and the permittivities, and pydefect 0.10.1 for the correction", "known_error": "Twenty donors' levels were 0.13 eV from measured ones on average, but the eight deeper than 0.1 eV were 0.3 off and the worst 1.2."}, "notes": ["Charges from +1 to −1 were calculated, in a supercell of 64 atoms whose images lie 11.8 Å apart. There, at one mean-value k-point, away from Γ, VASP relaxed nine defect structures with PBEsol, and then, with r²SCAN, the best at each charge that the defect held. A relaxation stops, often at its first step in the second functional, once it is predicted to gain under 4 meV more in the first or 8 meV in the second, and that gain is counted. One that runs out of steps may have up to 50 meV left. The size correction (after Kumagai and Oba) uses a static permittivity of 8.5 to 9.7 by axis.", "A DX centre isn't ruled out, since the search has missed that deep state of charge −1 in other such donors. Only the nearest neighbours are listed, so longer bonds may be left out.", "A shallow level's depth isn't the hybrid's own, since the model takes its mass and permittivity from the study in r²SCAN.", "The remaining notes are on the crystal's structure and ground state.", "r²SCAN puts Cu's and Ag's filled d levels too high, so such a compound's gap is typically 0.6 to 1.1 eV too narrow, and can close."], "caution": "Some of these results are doubtful; see the notes after them.", "structure": {"cell": {"a": 7.611, "b": 6.44, "c": 6.239}, "sites": [["Cu", "4b", 0.2484, 0.1752, 0], ["Cd", "2a", 0, 0.3468, 0.4969], ["Si", "2a", 0, 0.6809, 0.9934], ["S", "2a", 0, 0.359, 0.9042], ["S", "2a", 0, 0.7086, 0.3361], ["S", "4b", 0.2238, 0.8405, 0.8653]], "relaxed_in": "r²SCAN", "starting_structure": "a calculated one from the Materials Project"}, "values": {"host_band_gap_eV": 2.33, "stable_charges": [1, 0], "further_charges_may_be_stable": true, "transition_levels": [{"charges": "+1/0", "above_valence_band_eV": 2.3, "below_conduction_band_eV": 0.04, "kind": "shallow donor"}]}, "ground_state": {"method": "r²SCAN", "program": "our DFT code", "energy_above_hull_meV_per_atom": 0, "magnetic_order": "none"}, "notes_on_the_results": {"notes": ["VASP then ran HSE06 on three of the defect's structures and on the perfect cell, with the atoms held. Those are the states that were stable in r²SCAN or might become so, and the hybrid hasn't tested any other charge. The valence-band top is the perfect cell's highest level, moved by r²SCAN's step from its k-point to the true top, and the gap of 2.3 eV is HSE06's by our DFT code.", "As the Fermi level rises through the gap, the defect's charge goes from +1 to 0. (+1/0) is shallow: no deeper state of its electron was found, and a hydrogen-like model with a calculated band mass of 0.24 free-electron masses binds it by roughly 0.038 eV. No negative state was found to be stable in the gap (though the crossing (+1/−1) lies only 0.25 eV inside the conduction band).", "Counting from the valence-band top, the study from r²SCAN's energies, in the same gap, has (+1/0) shallow, about 0.038 eV from the conduction-band bottom by a hydrogen-like model.", "At a charge of +1, it has 4 S at 2.41 Å, where Cu had 4 S at 2.29 to 2.32 Å.", "In HSE06 some of the charge is in a band at a charge of 0, so that state is left out.", "These further numbers aren't settled. A state at a charge of 0 isn't counted, since some of the charge is in a band. If it is counted, then by HSE06's own states, at +1, 0 and −1, (+1/0) lies 0.34 eV inside the conduction band. The energy of so spread an electron depends on the cell. At its one k-point, the perfect crystal's lowest empty level lies 0.67 eV above the conduction-band bottom, and the electron gains up to 0.11 eV by exchange with itself."]}, "run_times": {"this_property": ["Our DFT code, r²SCAN single point (16 atoms, 36 k-points): 34 s on 4 vCPUs (Intel Xeon).", "Our DFT code, HSE06 single point with band energies (16 atoms, 54 k-points, bands at 1 k-point): 2.4 min on 16 vCPUs (Intel Xeon).", "Our DFT code, r²SCAN single point with band energies (16 atoms, 64 k-points, bands at 4 k-points): 17 s on 4 vCPUs (AMD EPYC).", "Our DFT code, r²SCAN DFPT Γ-point phonons, permittivity and Born charges with their ground state (16 atoms, 72 k-points, 72-point k-mesh for the density and further k-points of its own for the field's response): 86 s on 16 vCPUs (AMD EPYC).", "pydefect, finite-size charge corrections, 13 runs: 2 to 3 s each on 4 vCPUs, summing to 33 s.", "Its runs, timed or not, include those on the perfect crystal, and the semilocal search for the defect's structures."]}}